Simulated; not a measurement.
{"material": "Hf0.25Zr0.75O2 with Ti on 3.12% of the cation sites, stress-free", "series": ["Fluorite oxides with 1 Ti on cation sites, in a cell of 32 formula units, stress-free: the host changes", "Hf0.25Zr0.75O2 with 1 X on cation sites, in a cell of 32 formula units, stress-free: the element X changes", "Hf0.25Zr0.75O2 with n Ti on cation sites, in a cell of 32 formula units, stress-free: the number n changes"], "method": "Plane-wave PAW DFT in our DFT code, with static nuclei, in a neutral periodic cell of 32 formula units, Zr24Hf7TiO64. Structures were searched with the learned potential PET-MAD, which also proposed the steps, and relaxed on r²SCAN+rVV10's forces at the k-point (¼, ¼, ¼). Values in r²SCAN, PBEsol and LDA are each relaxed again in that functional, on its own lattice, and HSE06's are single points on the r²SCAN+rVV10 structures. Energies, gaps and charges are taken on four k-points that include Γ, after a search for lower electronic states, which also tries spin in the main method, and in the others if the gap is narrow. A gap is between the last filled and the first empty level there, a defect's included. The smooth cutoff is centred at 570 eV, or 510 eV in HSE06. The cell's edges are free and its angles held. The polar phase's long axis is a, its polar and spacer layers alternate along b, and its polar axis is c. Space groups are those of the pure oxides. The starting state was tested for a plateau by relaxing its atoms further, towards 0.001 eV/Å, and then its cell if they moved, and any fall of over 0.5 meV per formula unit was kept. The reversed states and any minimum on a route weren't tested so. The cations are in one fixed quasi-random arrangement. Coordinations are Hoppe's effective ones, with their weighted bond lengths. The dopants' and vacancies' sites aren't searched again in the reversed state, so it can differ in energy. Uniform reversal is a climbing elastic band on which the rows of anions along c are held in step, as is the ions' net shift along a and b. The atoms are otherwise free. A barrier is its top over the starting state. That top wasn't tested for a second unstable direction, so a lower way may lie beside it. The polarisation is half the charge that a reversal moves along c, by Berry phases. Those phases, and the images' and the reversed state's energies, are at (¼, ¼, ¼). The steepest slope is the field along c at which the band's own path would run downhill throughout. Nothing is relaxed in a field, so it only estimates the intrinsic coercive field. Real films switch by nuclei and moving walls, at lower fields. The free path holds no atoms, and its barrier depends on the cell's size. It was searched with PET-MAD, on which its way between the saddles rests. The other methods have only the saddle that is highest in the main one.", "known_errors": ["The checks against measurements give mean differences, for r²SCAN+rVV10 unless another method is named. Our marks were set beforehand. A value's is in brackets, and changes between compositions or stresses have to be within 50% of their size, with 80% going the right way.", "The polarisation by the tetragonal route, against spontaneous ones inferred from Y-doped HfO2 films: 12% off on 3 values (mark 20%). This met our marks.", "That polarisation, against √3 times the remanent one of (111) HfO2 films with Ce, Y or Zr: 2.1 times as large on 5 values (mark 20%); the changes are 46% off; 2 of 2 go the right way. This missed our marks. A remanent value counts only the part of a film that is polar and switches.", "The steepest slope of a uniform reversal's energy against its polarisation, on the route where it's least, against the coercive fields along c of (111) HfO2 films with Ce, Y or Zr: 7.7 times as large on 5 values (mark 50%). This missed our marks. Films switch by nuclei and moving walls.", "Barriers have no measured values. Other dopants weren't checked, nor the effects of vacancies or strain.", "VASP's r²SCAN+rVV10 differs by 4% on 22 barriers (of 74 meV per formula unit on average).", "In undoped crystals, on 24 barriers (of 106 meV per formula unit on average), the differences from the RPA are 5% for r²SCAN+rVV10, 7% for r²SCAN, 5% for PBEsol, 9% for LDA and 12% for HSE06.", "The free path is searched twice, the second time harder, and the lower sound one is kept. ", "Our DFT code warns that the Berry phases' mesh is coarse, but 2×2×4 k-points changed 15 polarisations by 0.3% at most.", "Another quasi-random arrangement of the dopants changed 48 uniform barriers by 11% on average, and 37 meV per formula unit at most."], "starting_state": {"r²SCAN+rVV10": {"a_b_c_A": [5.258, 5.041, 5.067], "volume_per_cation_site_A3": 33.57, "by_element": {"Ti": {"coordination": 5.9, "bond_A": 2.015, "bader_charge_e": 2.36}, "Zr": {"coordination": 6.7, "bond_A": 2.145, "bader_charge_e": 2.69}, "Hf": {"coordination": 6.8, "bond_A": 2.132, "bader_charge_e": 2.73}, "O": {"coordination": 3.4, "bond_A": 2.135, "bader_charge_e": -1.34}}, "mean_anion_shifts_from_fluorite_A": {"tetragonal_along_a": 0.359, "polar_along_c": 0.284, "antipolar_along_c": 0.281}}, "gap_eV": {"r²SCAN+rVV10": 3.42, "HSE06": 4.69}}, "uniform_reversal": {"by the tetragonal structure": {"motion": "The threefold oxygens go back through their fluorite sites, and the same layers end polar.", "barrier_meV_per_formula_unit": {"r²SCAN+rVV10": 46.0, "r²SCAN": 44.0, "PBEsol": 45.2, "LDA": 44.4, "HSE06": 43.1}, "polarisation_uC_per_cm2": {"r²SCAN+rVV10": 53.3, "r²SCAN": 50.9, "PBEsol": 54.2, "LDA": 56.7}, "steepest_slope_as_a_field_there_and_back_MV_per_cm": {"r²SCAN+rVV10": [11.8, 11.5], "r²SCAN": [11.4, 10.8], "PBEsol": [11.6, 11.2], "LDA": [12.3, 11.9]}, "reversed_state's_energy_meV_per_formula_unit": {"r²SCAN+rVV10": 0.3, "r²SCAN": 0.4, "PBEsol": 0.3, "LDA": 0.3}, "r²SCAN+rVV10": {"tetragonal_minimum": "yes", "anions'_mean_travel_against_the_cations_A": 0.569, "effective_charge_of_an_anion_over_that_travel_e": -1.97, "images": {"charge_switched_uC_per_cm2": [0.0, 7.6, 14.7, 22.0, 30.1, 40.0, 53.3, 66.7, 76.4, 84.7, 92.0, 99.1, 106.7], "energy_meV_per_formula_unit": [0.0, 7.2, 23.4, 39.5, 46.0, 40.2, 33.3, 39.9, 45.2, 38.9, 23.4, 7.5, 0.3], "largest_force_left_eV_per_A": 0.04}}, "top": {"r²SCAN+rVV10": {"a_b_c_A": [5.232, 5.072, 5.079], "volume_per_cation_site_A3": 33.69, "by_element": {"Ti": {"coordination": 4.4, "bond_A": 1.917, "bader_charge_e": 2.34}, "Zr": {"coordination": 6.3, "bond_A": 2.135, "bader_charge_e": 2.69}, "Hf": {"coordination": 6.3, "bond_A": 2.123, "bader_charge_e": 2.74}, "O": {"coordination": 3.1, "bond_A": 2.124, "bader_charge_e": -1.35}}, "mean_anion_shifts_from_fluorite_A": {"tetragonal_along_a": 0.309, "polar_along_c": 0.117, "antipolar_along_c": 0.086}}, "gap_eV": {"r²SCAN+rVV10": 3.7, "HSE06": 4.98}}}, "with the layers changing roles": {"motion": "The spacer layers turn polar as the polar ones turn into spacers. Halfway is the Pbcn structure, or the tetragonal one where the antipolar shift vanishes.", "barrier_meV_per_formula_unit": {"r²SCAN+rVV10": 91.9, "r²SCAN": 63.6, "PBEsol": 92.4, "HSE06": 45.9}, "HSE06_along_the_band": {"about": "The r²SCAN+rVV10 top is image 8, where the start is 0. HSE06 was run on each inner image whose r²SCAN+rVV10 energy over the start is positive and exceeds 80% of HSE06's at that top, and its highest counts as its top. Its own path wasn't relaxed.", "energy_by_image_meV_per_formula_unit": {"2": 27.5, "3": 45.3, "4": 39.5, "5": 29.3, "6": 20.8, "7": 29.4, "8": 40.6, "9": 45.9, "10": 28.4}}, "another_way": "In r²SCAN+rVV10 this band keeps an antipolar shift halfway, as the Pbcn structure does. A second band to the same state, begun by the tetragonal structure, has a barrier of 48.2 meV per formula unit. So this route's other values aren't for the lowest way to that state.", "polarisation_uC_per_cm2": {"r²SCAN+rVV10": 53.3, "r²SCAN": 50.8, "PBEsol": 54.2, "LDA": 56.8}, "steepest_slope_as_a_field_there_and_back_MV_per_cm": {"r²SCAN+rVV10": [15.5, 15.5], "r²SCAN": [12.2, 12.3], "PBEsol": [15.3, 15.4]}, "reversed_state's_energy_meV_per_formula_unit": {"r²SCAN+rVV10": 0.9, "r²SCAN": 0.9, "PBEsol": 0.7, "LDA": 0.8}, "no_field": "In LDA the band takes another way, or is too irregular for one.", "antipolar_shift_near_halfway_A": {"r²SCAN+rVV10": 0.37, "r²SCAN": 0.39, "PBEsol": 0.37, "LDA": 0.0}, "r²SCAN+rVV10": {"anions'_mean_travel_against_the_cations_A": 0.569, "effective_charge_of_an_anion_over_that_travel_e": -1.97, "images": {"charge_switched_uC_per_cm2": [0.0, 10.6, 22.3, 33.7, 45.8, 50.1, 53.2, 56.0, 61.5, 72.8, 84.1, 96.0, 106.7], "energy_meV_per_formula_unit": [0.0, 12.6, 46.6, 79.2, 91.8, 90.2, 89.0, 90.2, 92.2, 80.3, 48.1, 13.4, 0.9], "largest_force_left_eV_per_A": 0.05}}, "top": {"r²SCAN+rVV10": {"a_b_c_A": [5.563, 5.015, 5.149], "volume_per_cation_site_A3": 35.91, "by_element": {"Ti": {"coordination": 5.6, "bond_A": 1.968, "bader_charge_e": 2.38}, "Zr": {"coordination": 5.7, "bond_A": 2.096, "bader_charge_e": 2.7}, "Hf": {"coordination": 5.8, "bond_A": 2.08, "bader_charge_e": 2.73}, "O": {"coordination": 2.9, "bond_A": 2.087, "bader_charge_e": -1.35}}, "mean_anion_shifts_from_fluorite_A": {"tetragonal_along_a": 0.503, "polar_along_c": -0.049, "antipolar_along_c": 0.317}}, "gap_eV": {"r²SCAN+rVV10": 3.91, "HSE06": 5.21}}}, "across the cation planes": {"motion": "The threefold oxygens go on through a plane of cations, by the Pbcm structure. That moves charge the opposite way to the other two routes.", "barrier_meV_per_formula_unit": {"r²SCAN+rVV10": 131.8, "r²SCAN": 145.1, "PBEsol": 136.1, "LDA": 132.3, "HSE06": 164.6}, "polarisation_uC_per_cm2": {"r²SCAN+rVV10": 67.6, "r²SCAN": 69.4, "PBEsol": 67.2, "LDA": 66.6}, "steepest_slope_as_a_field_there_and_back_MV_per_cm": {"r²SCAN+rVV10": [13.9, 13.8], "r²SCAN": [14.7, 14.7], "PBEsol": [14.5, 14.5], "LDA": [14.7, 14.7]}, "reversed_state's_energy_meV_per_formula_unit": {"r²SCAN+rVV10": 0.1, "r²SCAN": 0.1, "PBEsol": 0.1, "LDA": 0.1}, "r²SCAN+rVV10": {"anions'_mean_travel_against_the_cations_A": 0.699, "effective_charge_of_an_anion_over_that_travel_e": -2.03, "images": {"charge_switched_uC_per_cm2": [0.0, 8.7, 19.4, 33.8, 50.3, 67.6, 84.9, 101.3, 115.6, 126.5, 135.2], "energy_meV_per_formula_unit": [0.0, 8.1, 33.9, 75.3, 115.1, 131.7, 115.2, 75.6, 34.2, 8.1, 0.1], "largest_force_left_eV_per_A": 0.04}}, "top": {"r²SCAN+rVV10": {"a_b_c_A": [5.281, 4.988, 4.969], "volume_per_cation_site_A3": 32.73, "by_element": {"Ti": {"coordination": 5.6, "bond_A": 1.983, "bader_charge_e": 2.34}, "Zr": {"coordination": 6.1, "bond_A": 2.126, "bader_charge_e": 2.68}, "Hf": {"coordination": 6.1, "bond_A": 2.113, "bader_charge_e": 2.72}, "O": {"coordination": 3.0, "bond_A": 2.104, "bader_charge_e": -1.34}}, "mean_anion_shifts_from_fluorite_A": {"tetragonal_along_a": 0.369, "polar_along_c": 0.622, "antipolar_along_c": 0.622}}, "gap_eV": {"r²SCAN+rVV10": 3.6, "HSE06": 4.79}}}}, "easiest_uniform_route": {"r²SCAN+rVV10": "by the tetragonal structure", "HSE06": "by the tetragonal structure", "note": "r²SCAN+rVV10 counts the second band with the layers changing roles. The other methods have only the first bands."}, "lowest_free_path_found": {"search": "PET-MAD relaxed 14 paths, towards 3 reversed states. The one that was kept, by its r²SCAN+rVV10 top, began as the route by the tetragonal structure, taken as a moving front. It has 2 high summits in PET-MAD, of which r²SCAN+rVV10 refined 1. No path began from the second, lower band with the layers changing roles, which might have led to a lower one.", "barrier_meV_per_formula_unit": {"r²SCAN+rVV10": 43.9, "r²SCAN": 42.2, "PBEsol": 43.4, "LDA": 41.6, "HSE06": 41.1}, "note": "Its rows of oxygen are in step at its top, as at a saddle of uniform reversal, though a single atom can lead the motion there. That top is lower than the bands above found.", "r²SCAN+rVV10": {"barrier_eV_per_cell": 1.4, "rows_of_oxygen_at_the_top": {"under a fifth of the way": 0, "on their way": 8, "over four fifths of the way": 0}}, "top": {"r²SCAN+rVV10": {"a_b_c_A": [5.234, 5.07, 5.081], "volume_per_cation_site_A3": 33.71, "by_element": {"Ti": {"coordination": 4.6, "bond_A": 1.924, "bader_charge_e": 2.34}, "Zr": {"coordination": 6.4, "bond_A": 2.138, "bader_charge_e": 2.7}, "Hf": {"coordination": 6.2, "bond_A": 2.117, "bader_charge_e": 2.73}, "O": {"coordination": 3.1, "bond_A": 2.125, "bader_charge_e": -1.35}}, "mean_anion_shifts_from_fluorite_A": {"tetragonal_along_a": 0.311, "polar_along_c": 0.115, "antipolar_along_c": 0.09}}, "gap_eV": {"r²SCAN+rVV10": 3.72, "HSE06": 5.01}}}, "changes": {"from": "Hf0.25Zr0.75O2, stress-free", "the barrier to uniform reversal by the tetragonal structure, in meV per formula unit": {"r²SCAN+rVV10": -5.6, "r²SCAN": -6.5, "PBEsol": -4.7, "LDA": -2.9, "HSE06": -6.7, "methods_agree_on_the_sign": "yes"}, "the barrier to uniform reversal with the layers changing roles, in meV per formula unit": {"r²SCAN+rVV10": -10.8, "r²SCAN": -10.3, "PBEsol": -9.7, "HSE06": -10.3, "methods_agree_on_the_sign": "yes among these, but there is no value in LDA", "note": "The other case's record lists a doubt on this."}, "the barrier to uniform reversal across the cation planes, in meV per formula unit": {"r²SCAN+rVV10": -6.8, "r²SCAN": -6.9, "PBEsol": -7.5, "LDA": -7.2, "HSE06": -8.0, "methods_agree_on_the_sign": "yes"}, "the barrier on the lowest free path found, in meV per formula unit": {"r²SCAN+rVV10": -7.2, "r²SCAN": -7.9, "PBEsol": -5.9, "LDA": -4.1, "HSE06": -8.3, "methods_agree_on_the_sign": "yes"}, "the polarisation that reverses by the tetragonal structure, in μC/cm²": {"r²SCAN+rVV10": -0.4, "r²SCAN": -0.9, "PBEsol": -0.2, "LDA": 0.2, "methods_agree_on_the_sign": "too close to tell"}, "the polarisation that reverses across the cation planes, in μC/cm²": {"r²SCAN+rVV10": 0.7, "r²SCAN": 1.2, "PBEsol": 0.6, "LDA": 0.2, "methods_agree_on_the_sign": "too close to tell"}}, "r²SCAN+rVV10_structure_at_the_top_by_the_tetragonal_structure": {"cell_A": [[10.463, 0.0, 0.0], [0.0, 10.143, 0.0], [0.0, 0.0, 10.157]], "fractional_positions": {"Ti": "0.0097 0.0003 0.0112", "Zr": "0.0049 0.0030 0.5116; 0.9934 0.2415 0.2561; 0.0063 0.5027 0.0116; 0.0054 0.5015 0.5124; 0.9939 0.7488 0.2612; 0.9969 0.7526 0.7656; 0.2445 0.0036 0.2620; 0.2441 0.0007 0.7624; 0.2556 0.2476 0.0139; 0.2544 0.2476 0.5131; 0.2433 0.5035 0.2620; 0.2428 0.5020 0.7611; 0.2565 0.7465 0.0099; 0.5061 0.0049 0.0098; 0.5049 0.0040 0.5107; 0.5065 0.5024 0.5113; 0.4926 0.7460 0.2619; 0.4937 0.7473 0.7591; 0.7418 0.0009 0.2603; 0.7578 0.2486 0.5090; 0.7456 0.5011 0.2594; 0.7471 0.5052 0.7621; 0.7533 0.7504 0.0136; 0.7581 0.7480 0.5125", "Hf": "0.9927 0.2454 0.7646; 0.2544 0.7474 0.5099; 0.4942 0.2488 0.2605; 0.4918 0.2500 0.7591; 0.5077 0.5040 0.0098; 0.7416 0.0080 0.7589; 0.7544 0.2475 0.0070", "O": "0.1494 0.1379 0.1467; 0.1031 0.1327 0.3939; 0.1459 0.1361 0.6479; 0.0946 0.1233 0.8982; 0.0894 0.3888 0.1556; 0.1628 0.3888 0.4075; 0.0894 0.3872 0.6567; 0.1582 0.3797 0.9018; 0.1464 0.6371 0.1416; 0.1026 0.6321 0.3911; 0.1484 0.6351 0.6412; 0.1043 0.6282 0.8894; 0.0824 0.8949 0.1461; 0.1572 0.8823 0.3979; 0.0915 0.8875 0.6509; 0.1587 0.8794 0.8986; 0.3992 0.1174 0.1408; 0.3524 0.1180 0.3905; 0.3964 0.1187 0.6404; 0.3501 0.1182 0.8904; 0.3394 0.3615 0.1580; 0.4122 0.3620 0.4058; 0.3416 0.3638 0.6556; 0.4116 0.3631 0.9063; 0.3972 0.6158 0.1390; 0.3524 0.6189 0.3895; 0.3966 0.6185 0.6379; 0.3543 0.6162 0.8895; 0.3361 0.8616 0.1560; 0.4084 0.8629 0.4060; 0.3391 0.8631 0.6536; 0.4108 0.8637 0.9048; 0.6493 0.1322 0.1365; 0.6023 0.1329 0.3868; 0.6456 0.1354 0.6373; 0.6002 0.1372 0.8876; 0.5887 0.3866 0.1539; 0.6613 0.3875 0.4042; 0.5910 0.3886 0.6565; 0.6616 0.3924 0.9076; 0.6463 0.6300 0.1380; 0.6035 0.6327 0.3894; 0.6479 0.6340 0.6403; 0.6028 0.6361 0.8902; 0.5870 0.8862 0.1544; 0.6594 0.8886 0.4080; 0.5893 0.8908 0.6581; 0.6649 0.8943 0.9076; 0.9030 0.1052 0.1264; 0.8533 0.1190 0.3821; 0.8965 0.1198 0.6353; 0.8473 0.1297 0.8775; 0.8385 0.3528 0.1578; 0.9128 0.3615 0.4046; 0.8416 0.3640 0.6558; 0.9082 0.3685 0.9047; 0.8971 0.6124 0.1393; 0.8530 0.6184 0.3881; 0.8995 0.6214 0.6392; 0.8541 0.6290 0.8868; 0.8323 0.8502 0.1687; 0.9101 0.8626 0.4095; 0.8403 0.8646 0.6624; 0.9169 0.8760 0.9176"}}, "notes_on_the_results": {"doubts": ["In LDA the band with the layers changing roles settled on another way than in r²SCAN+rVV10, so its top (45.8 meV per formula unit) isn't counted as this route's barrier."]}, "run_times": ["tighter r²SCAN+rVV10 relaxations of the phases in our DFT code, 5 runs (96 atoms): 55 to 78 s each on 8 vCPUs (AMD EPYC 9755).", "one route's r²SCAN+rVV10 relaxations and elastic bands in our DFT code, with starts and steps from PET-MAD, 4 runs (96 atoms): 564 to 768 s each on 8 vCPUs (AMD EPYC 9755).", "a search for paths with PET-MAD, and its r²SCAN+rVV10 saddles in our DFT code, 2 runs (96 atoms): 1,031 to 1,795 s each on 16 vCPUs (AMD EPYC 9755).", "r²SCAN+rVV10 single points in our DFT code, with a search for lower electronic states and Bader charges (96 atoms): 1,753 s on 8 vCPUs (AMD EPYC 9755).", "the phases, bands and saddle relaxed again in r²SCAN, in our DFT code, with steps from PET-MAD (96 atoms): 1,690 s on 8 vCPUs (AMD EPYC 9755).", "tighter r²SCAN relaxations of the phases in our DFT code (96 atoms): 340 s on 8 vCPUs (AMD EPYC 9755).", "r²SCAN single points in our DFT code, with a search for lower electronic states (96 atoms): 768 s on 8 vCPUs (AMD EPYC 9755).", "the phases, bands and saddle relaxed again in PBEsol, in our DFT code, with steps from PET-MAD (96 atoms): 1,306 s on 8 vCPUs (AMD EPYC 9755).", "tighter PBEsol relaxations of the phases in our DFT code (96 atoms): 282 s on 8 vCPUs (AMD EPYC 9755).", "PBEsol single points in our DFT code, with a search for lower electronic states (96 atoms): 167 s on 8 vCPUs (AMD EPYC 9755).", "the phases, bands and saddle relaxed again in LDA, in our DFT code, with steps from PET-MAD (96 atoms): 2,250 s on 8 vCPUs (AMD EPYC 9755).", "tighter LDA relaxations of the phases in our DFT code (96 atoms): 206 s on 8 vCPUs (AMD EPYC 9755).", "LDA single points in our DFT code, with a search for lower electronic states (96 atoms): 171 s on 8 vCPUs (AMD EPYC 9755).", "HSE06 single points in our DFT code, with a search for lower electronic states, 2 runs (96 atoms): 69 to 99 s each on one H100.", "r²SCAN+rVV10 single points in our DFT code, with a search for lower electronic states and Berry phases (96 atoms): 2,062 s on 8 vCPUs (AMD EPYC 9755).", "r²SCAN single points in our DFT code, with a search for lower electronic states and Berry phases (96 atoms): 2,119 s on 8 vCPUs (AMD EPYC 9755).", "PBEsol single points in our DFT code, with a search for lower electronic states and Berry phases (96 atoms): 630 s on 8 vCPUs (AMD EPYC 9755).", "LDA single points in our DFT code, with a search for lower electronic states and Berry phases (96 atoms): 580 s on 8 vCPUs (AMD EPYC 9755).", "r²SCAN+rVV10 single points in our DFT code, with a search for lower electronic states (96 atoms): 176 s on 8 vCPUs (AMD EPYC 9755)."]}